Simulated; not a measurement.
{"formula": "Ag2MgSiTe4", "space_group": "I-42m", "property": "phonon spectrum", "method": {"name": "harmonic phonons by finite displacements in r²SCAN+rVV10", "program": "The DFT code for the forces and phonopy 4.13 for the interpolation, with our own scripts for the force constants and sums", "known_error": "In our tests of r²SCAN on insulators without moments, the highest optical frequency at Γ, without any longitudinal shift, was typically 1.3% from the measured one (91 crystals) and the entropy at 298 K 1.2% (62), with nine in ten within about 6 and 4%, but one soft polar mode was 30% too low."}, "notes": ["The force constants are from frozen waves at 4 distinct wavevectors, on a superlattice that is at least 12 Å across.", "The LO–TO splitting is from Born charges and ε∞ found by perturbation theory with r²SCAN.", "The optical frequencies at Γ are without the shift of the longitudinal modes.", "The sums over the modes are given whether or not the crystal survives to each temperature, and leave out anharmonicity and thermal expansion.", "An instability between the calculated wavevectors could be missed, as could a weak one to a uniform strain.", "The Debye temperature is that of a Debye spectrum with the same mean frequency, and can lie far from the usual one, which rests on the sound waves.", "The dispersion's lines are in the reciprocal axes of the conventional cell, and run from Γ up to the wave that doubles the primitive cell. A point with * is interpolated, which is least sure for the lowest branches, and can make a real mode imaginary. At ζ = 0 the longitudinal modes have their shift for that direction.", "Wavevectors q are in the reciprocal axes of the conventional cell.", "The values leave out spin–orbit coupling.", "The remaining notes are on the crystal's structure and ground state.", "r²SCAN+rVV10 puts Cu's and Ag's filled d levels too high, so such a compound's gap is typically 0.6 to 1.1 eV too narrow, and can close.", "With spin–orbit coupling a gap in r²SCAN+rVV10 is usually too narrow, so it needn't be nearer the real one than the gap without."], "values": {"has_imaginary_modes": false, "highest_frequency_cm-1": 366, "optical_frequencies_at_gamma_cm-1": [31, 31, 37, 59, 59, 82, 115, 121, 122, 126, 126, 140, 140, 150, 158, 227, 227, 228, 329, 329, 354], "highest_longitudinal_frequency_at_gamma_cm-1": 366, "frequencies_at_zone_boundary_cm-1": {"q = (0, 0, 1)": [20, 25, 25, 39, 39, 53, 53, 68, 77, 86, 126, 126, 132, 136, 140, 140, 150, 152, 228, 228, 228, 338, 338, 365], "q = (1/2, 1/2, 0)": [21, 28, 33, 37, 38, 47, 52, 53, 103, 105, 111, 116, 131, 134, 140, 145, 151, 154, 229, 229, 238, 334, 348, 353], "q = (1/2, 0, 1/2)": [27, 29, 33, 37, 51, 54, 61, 85, 86, 101, 105, 118, 124, 138, 138, 148, 149, 150, 221, 231, 241, 336, 337, 345]}, "dispersion_cm-1": {"(ζ, 0, 0)": {"ζ = 0": [0, 0, 0, 31, 31, 37, 59, 59, 82, 115, 121, 122, 126, 127, 140, 142, 150, 158, 227, 228, 245, 329, 337, 354], "ζ = 1/4*": [20, 23, 35, 35, 36, 48, 58, 59, 83, 113, 115, 120, 125, 128, 141, 144, 150, 156, 224, 229, 244, 332, 338, 347], "ζ = 1/2*": [25, 30, 34, 38, 48, 55, 60, 85, 86, 99, 107, 120, 123, 132, 144, 145, 149, 150, 221, 231, 241, 336, 338, 342], "ζ = 3/4*": [24, 27, 30, 41, 46, 55, 57, 75, 81, 92, 117, 125, 127, 137, 140, 143, 149, 150, 224, 230, 234, 338, 338, 355], "ζ = 1": [20, 25, 25, 39, 39, 53, 53, 68, 77, 86, 126, 126, 132, 136, 140, 140, 150, 152, 228, 228, 228, 338, 338, 365]}, "(ζ, ζ, 0)": {"ζ = 0": [0, 0, 0, 31, 31, 37, 59, 59, 82, 115, 121, 122, 126, 127, 140, 142, 150, 158, 227, 228, 245, 329, 337, 354], "ζ = 1/8*": [13, 18, 29, 33, 36, 39, 56, 60, 83, 115, 117, 121, 126, 128, 140, 144, 150, 157, 227, 228, 244, 331, 337, 350], "ζ = 1/4*": [21, 34, 35, 37, 39, 48, 50, 65, 87, 108, 116, 119, 124, 130, 139, 147, 151, 153, 227, 229, 241, 336, 338, 347], "ζ = 3/8*": [24, 29, 36, 38, 44, 47, 51, 56, 96, 107, 113, 117, 128, 133, 138, 149, 150, 153, 229, 231, 236, 335, 345, 349], "ζ = 1/2": [21, 28, 33, 37, 38, 47, 52, 53, 103, 105, 111, 116, 131, 134, 140, 145, 151, 154, 229, 229, 238, 334, 348, 353]}, "(0, 0, ζ)": {"ζ = 0": [0, 0, 0, 31, 31, 37, 59, 59, 83, 119, 121, 122, 126, 126, 140, 140, 150, 158, 227, 227, 229, 329, 329, 366], "ζ = 1/4*": [11, 11, 22, 32, 32, 35, 58, 58, 81, 114, 123, 125, 127, 127, 140, 140, 150, 157, 227, 227, 229, 330, 330, 366], "ζ = 1/2*": [20, 20, 29, 34, 34, 43, 56, 56, 76, 106, 127, 127, 128, 128, 140, 140, 151, 155, 227, 227, 229, 333, 333, 365], "ζ = 3/4*": [23, 24, 24, 37, 37, 54, 54, 61, 73, 96, 126, 126, 131, 133, 140, 140, 152, 152, 228, 228, 228, 337, 337, 365], "ζ = 1": [20, 25, 25, 39, 39, 53, 53, 68, 77, 86, 126, 126, 132, 136, 140, 140, 150, 152, 228, 228, 228, 338, 338, 365]}}, "density_of_states": {"bin_width_cm-1": 20, "percent_of_modes": [1, 15, 14, 4, 4, 11, 13, 14, 0, 0, 0, 12, 1, 0, 0, 0, 7, 5, 0]}, "mean_frequency_cm-1": 139, "mean_frequency_by_element_cm-1": {"Ag": 81, "Mg": 209, "Si": 311, "Te": 106}, "debye_temperature_of_the_mean_frequency_K": 266, "widest_gap_cm-1": 84, "branch_groups": [{"branches": 18, "range_cm-1": [0, 158], "kinetic_energy_percent": {"Te": 63, "Ag": 33}}, {"branches": 3, "range_cm-1": [221, 245], "kinetic_energy_percent": {"Mg": 85, "Te": 15}}, {"branches": 3, "range_cm-1": [329, 366], "kinetic_energy_percent": {"Si": 88, "Te": 10}}], "zero_point_energy_meV_per_atom": 25.8, "vibrational_free_energy_meV_per_atom": {"50 K": 24, "100 K": 16, "200 K": -12, "298 K": -51, "600 K": -214, "1000 K": -490}, "vibrational_entropy_J_per_K_mol_atoms": {"50 K": 9.3, "100 K": 19.4, "200 K": 33.5, "298 K": 42.7, "600 K": 59.7, "1000 K": 72.3}, "isochoric_heat_capacity_J_per_K_mol_atoms": {"50 K": 11.4, "100 K": 17.8, "200 K": 22.3, "298 K": 23.7, "600 K": 24.6, "1000 K": 24.8}, "isochoric_specific_heat_at_298_K_J_per_g_K": 0.243, "mean_on_site_force_constant_N_per_m": {"Ag": 56, "Mg": 68, "Si": 172, "Te": 115}, "rms_displacement_along_one_axis_at_298_K_Å": {"Ag": 0.187, "Mg": 0.154, "Si": 0.116, "Te": 0.138}, "rms_displacement_along_one_axis_at_0_K_Å": {"Ag": 0.055, "Mg": 0.066, "Si": 0.052, "Te": 0.044}, "rms_displacement_by_axis_at_298_K_Å": {"Ag": {"c": 0.184, "perpendicular to c": 0.188}, "Mg": {"c": 0.169, "perpendicular to c": 0.145}, "Si": {"c": 0.115, "perpendicular to c": 0.117}, "Te": {"c": 0.133, "perpendicular to c": 0.14}}}, "structure": {"cell": {"a": 6.27, "c": 12.535}, "sites": [["Ag", "4d", 0, 0.5, 0.25], ["Mg", "2a", 0, 0, 0], ["Si", "2b", 0, 0, 0.5], ["Te", "8i", 0.2297, 0.2297, 0.3799]], "relaxed_in": "r²SCAN+rVV10", "starting_structure": "a calculated one, made by putting other elements into a structure from the Materials Project or the Crystallography Open Database and relaxing it with the learned potential PET-OMat"}, "ground_state": {"method": "r²SCAN+rVV10", "program": "dft", "energy_above_hull_meV_per_atom": 30, "magnetic_order": "none"}, "notes_on_the_results": {"notes": ["The zone's boundary is listed only where a wave doubles the cell. The softest mode there has 61% of its kinetic energy on Ag and 39% on Te. Ag moves furthest."]}, "run_times": {"this_property": ["r²SCAN+rVV10 single point (8 atoms, 256 k-points): 28 s on 4 vCPUs (AMD EPYC).", "r²SCAN+rVV10 single point, 34 runs: from 17 s (8 atoms, 256 k-points) to 2.0 min (16 atoms, 128 k-points) on 16 vCPUs (AMD EPYC), summing to 20 min.", "r²SCAN DFPT permittivity and Born charges with their ground state (8 atoms, 5×5×5 k-mesh, further k-points of its own for the field's response): 1.8 min on 4 vCPUs (Intel Xeon 6975P-C).", "phonopy, phonon spectrum and thermal properties from given force constants (8 atoms): 2 s on 4 vCPUs (Intel Xeon).", "phonopy, phonon density of states from given force constants (8 atoms): 2 s on 4 vCPUs (Intel Xeon).", "phonopy, phonon dispersion from given force constants (8 atoms): 1 s on 4 vCPUs (Intel Xeon).", "Together these used 5.6 vCPU-hours."]}}